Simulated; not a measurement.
{"formula": "SrInAsO", "space_group": "P6_3mc", "property": "dielectric response", "method": {"name": "r²SCAN perturbation theory, at 0 K", "program": "dft", "known_error": "In our tests against measurements, in r²SCAN, electronic permittivities of main-group and closed-shell compounds were typically 4% too high (65 crystals), and static ones under 20 were 4% off (85, mostly measured at room temperature)."}, "notes": ["In our tests on crystals that have gaps under 1.5 eV and no Pb or Bi, the electronic permittivity was up to 40% off.", "The indices and the reflectance, at normal incidence, hold well below the gap and above the vibrations, and the polarisability is by Clausius and Mossotti's relation. A single permittivity is a mean over directions, and the single index and the reflectance follow from the mean electronic permittivity. The principal indices are listed lowest first, and the birefringence is their spread.", "Tensors have x along a and y in the plane of a and b, and a Born tensor is that of the atom at its site's listed position, with a row for each direction of the field.", "The listed frequencies are harmonic, at Γ and transverse, with each degenerate set given once. Stability away from Γ wasn't calculated.", "The static permittivity is for a cell that keeps its shape, so it leaves out any part from a piezoelectric strain.", "The remaining notes are on the crystal's structure and ground state.", "The gap of an oxide of Zn, Cd, In or tetravalent Sn in r²SCAN is often half the real one."], "caution": "Some of these results are doubtful; see the notes after them.", "structure": {"cell": {"a": 4.184, "c": 12.24}, "sites": [["Sr", "2b", "1/3", "2/3", 0], ["In", "2a", 0, 0, 0.224], ["As", "2b", "1/3", "2/3", 0.3059], ["O", "2a", 0, 0, 0.0539]], "relaxed_in": "r²SCAN", "starting_structure": "a guess, made by putting other elements into another crystal's structure, and relaxing or resizing it with learned potentials"}, "values": {"static_permittivity": 13.0, "electronic_permittivity": 6.94, "ionic_permittivity": 6.03, "refractive_index": 2.63, "principal_refractive_indices": [2.241, 2.811, 2.811], "birefringence": 0.57, "reflectance_below_the_gap": 0.202, "electronic_polarisability_Å3_per_formula_unit": 14.7, "static_permittivity_tensor": [[13.7, 0, 0], [0, 13.7, 0], [0, 0, 11.5]], "electronic_permittivity_tensor": [[7.9, 0, 0], [0, 7.9, 0], [0, 0, 5.02]], "born_charges_e": [{"site": "Sr", "mean": 2.59, "tensor": [[2.46, 0, 0], [0, 2.46, 0], [0, 0, 2.84]]}, {"site": "In", "mean": 2.54, "tensor": [[2.87, 0, 0], [0, 2.87, 0], [0, 0, 1.9]]}, {"site": "As", "mean": -2.53, "tensor": [[-3.02, 0, 0], [0, -3.02, 0], [0, 0, -1.53]]}, {"site": "O", "mean": -2.6, "tensor": [[-2.3, 0, 0], [0, -2.3, 0], [0, 0, -3.21]]}], "infrared_active_frequencies_cm-1": [85, 121, 187, 208, 272, 488], "permittivity_that_each_adds": [0.3, 1.68, 0.0, 1.82, 1.74, 0.49], "other_optical_frequencies_cm-1": [48, 71, 82, 125, 194, 208, 276, 559], "highest_polar_longitudinal_frequency_cm-1": 558}, "ground_state": {"method": "r²SCAN", "program": "dft", "energy_above_hull_meV_per_atom": 1, "magnetic_order": "none"}, "notes_on_the_results": {"notes": ["The k-mesh may be coarse for the vibrations. It wasn't refined further, since a small error in their forces would change the static permittivity by under 4%.", "The least direct gap is only 1.41 eV in r²SCAN, whose gaps are usually too narrow, so the electronic permittivity and the figures that grow with it may be too large. In our tests r²SCAN's ε∞ was 7% above measurement in GaAs, but 29% in Cu₂O, whose band edge has d states.", "Of the 6.03 that the ions add to the mean permittivity, 1.82 comes from the vibration at 208 cm⁻¹ (kinetic energy 61% As and 38% In), 1.74 from that at 272 cm⁻¹ (90% O) and 1.68 from that at 121 cm⁻¹ (64% Sr and 30% As). The lowest vibration that adds 0.1 or more is at 85 cm⁻¹ (60% Sr, 22% In and 13% As), and adds 0.30. The polar vibrations' mean frequency, weighted by what each adds and taken over inverse squares, is 164 cm⁻¹.", "The lowest optical vibration's kinetic energy is 53% In, 30% As and 14% Sr, and the highest one's 91% O."]}, "run_times": {"this_property": ["r²SCAN DFPT Γ-point phonons, permittivity and Born charges with their ground state (8 atoms, 192 k-points, 845-point k-mesh for the density and further k-points of its own for the field's response): 1.7 min on 16 vCPUs (Intel Xeon)."]}}